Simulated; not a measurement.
{"formula": "Mg2Rh3", "space_group": "C2/m", "property": "relaxed structure and formation energy", "method": {"name": "r²SCAN", "program": "dft", "known_error": "On alloys and other crystals with few anions or none in our tests, it missed measured formation enthalpies by 0.05 eV per atom and volumes by 1.5% on average. Its competing phases and elements may have used any of our builds. Put on one zero, their energies agreed within 0.13 meV per atom in nine of ten, but about one magnetic run in fifty ended in another state."}, "notes": ["A learned potential took the relaxation's first steps, and DFT finished it. No distortion of lower symmetry was looked for, except any that an order of spins or orbitals brings, so the crystal may be unstable against one.", "The hull is built from a list of measured and predicted phases of these elements, in the same method. Most of those were relaxed by a learned potential and then loosely by DFT, which in a few left the potential's cell as it was.", "In our tests the cohesive energies of 22 transition metals missed by 0.4 eV per atom on average, and a compound carries its elements' errors in proportion.", "The states at the Fermi level are averaged over about 0.1 eV.", "A label such as Mg1 counts that element's sites, in the structure's order.", "The formation energy is relative to hcp Mg and fcc Rh.", "Our list of phases has no other structure of this formula, so none was compared."], "values": {"formation_energy_eV_per_atom": -0.353, "energy_above_hull_meV_per_atom": 34, "cohesive_energy_eV_per_atom": 4.3, "band_gap_eV": 0.0, "states_at_fermi_level_per_eV_per_atom": 0.51, "unenhanced_sommerfeld_coefficient_mJ_per_K2_per_mol_of_atoms": 1.2, "density_g_per_cm3": 7.45, "volume_Å3_per_atom": 15.93, "magnetic_order": "none", "dimensions_of_bonding": 3, "is_polar": false, "nearest_neighbours_Å": {"Rh–Rh": 2.41, "Mg–Rh": 2.73}, "neighbours": {"Mg1": "8 Rh at 2.75 to 3.03 Å and 7 Mg (3 at 3.10, 2 at 3.23 and 2 at 3.41 Å)", "Mg2": "12 Rh at 2.81 to 3.21 Å and 4 Mg (1 at 2.82, 1 at 3.03 and 2 at 3.06 Å)", "Mg3": "12 Rh at 2.89 to 3.05 Å and 4 Mg (1 at 3.03, 1 at 3.05 and 2 at 3.16 Å)", "Mg4": "6 Rh (2 at 2.73, 2 at 2.75 and 2 at 2.81 Å) and 7 Mg at 2.82 to 3.41 Å", "Mg5": "10 Rh at 2.90 to 3.00 Å and 5 Mg at 2.99 to 3.36 Å", "Rh1, Rh4 and Rh5": "6 Rh at 2.41 to 2.70 Å and 6 Mg at 2.75 to 3.07 Å [distorted icosahedron]", "Rh2": "5 Rh (2 at 2.57, 1 at 2.65 and 2 at 2.66 Å) and 7 Mg at 2.75 to 3.12 Å [distorted icosahedron]", "Rh3": "6 Rh at 2.52 to 2.63 Å and 6 Mg at 2.89 to 3.03 Å [icosahedron]", "Rh6": "5 Rh at 2.48 to 2.57 Å and 7 Mg at 2.73 to 3.21 Å [distorted icosahedron]"}, "lowest_mixture_of_other_formulas": [{"formula": "MgRh", "space_group": "Pm-3m", "share_of_atoms": 0.6, "formation_energy_eV_per_atom": -0.467, "structure_is_from": "the Materials Project"}, {"formula": "MgRh3", "space_group": "Imm2", "share_of_atoms": 0.4, "formation_energy_eV_per_atom": -0.267, "structure_is_from": "the Materials Project"}], "energy_above_that_mixture_meV_per_atom": 34}, "structure": {"cell": {"a": 18.556, "b": 5.105, "c": 8.472, "beta": 97.02}, "sites": [["Mg", "4i", 0.0215, 0, 0.6826], ["Mg", "4i", 0.2792, 0, 0.5841], ["Mg", "4i", 0.29, 0, 0.9434], ["Mg", "4i", 0.4218, 0, 0.5009], ["Mg", "4i", 0.4444, 0, 0.1139], ["Rh", "2a", 0, 0, 0], ["Rh", "4i", 0.1302, 0, 0.4714], ["Rh", "4i", 0.1361, 0, 0.9694], ["Rh", "4i", 0.2157, 0, 0.2431], ["Rh", "8j", 0.0907, 0.2642, 0.2044], ["Rh", "8j", 0.1684, 0.2509, 0.7311]], "relaxed_in": "r²SCAN", "before_relaxation": {"source": "a guess, made by putting other elements into another crystal's structure, and relaxing or resizing it with learned potentials", "space_group": "C2/m", "cell": {"a": 18.606, "b": 5.097, "c": 8.518, "beta": 97.43}, "sites": [["Mg", "4i", 0.0224, 0, 0.6823], ["Mg", "4i", 0.28, 0, 0.5828], ["Mg", "4i", 0.2891, 0, 0.9445], ["Mg", "4i", 0.4233, 0, 0.5078], ["Mg", "4i", 0.4444, 0, 0.1143], ["Rh", "2a", 0, 0, 0], ["Rh", "4i", 0.1284, 0, 0.4684], ["Rh", "4i", 0.1358, 0, 0.9646], ["Rh", "4i", 0.2148, 0, 0.2433], ["Rh", "8j", 0.0911, 0.2636, 0.2015], ["Rh", "8j", 0.1674, 0.2529, 0.728]]}}, "notes_on_the_results": {"notes": ["The relaxed crystal is itself among the listed phases, one built by analogy with a form of Mg₂Ir₃.", "No lower state came from starting with parallel or opposed spins."]}, "run_times": {"relaxation_and_ground_state": ["The learned potential PET-MAD, first guess at the structure, which DFT may not use (25 atoms): 11 s on 4 vCPUs (AMD EPYC).", "r²SCAN single point (25 atoms, 24 k-points, spin-polarised): 57 s on 4 vCPUs (Intel Xeon).", "r²SCAN single point, 15 runs: from 11 s (25 atoms, 120 k-points, light settings) to 59 s (50 atoms, 60 k-points, spin-polarised, light settings) on 16 vCPUs, summing to 9.3 min.", "r²SCAN relaxation (25 atoms, 120 k-points, 7 steps): 66 s on 16 vCPUs (Intel Xeon).", "r²SCAN single point with band energies (25 atoms, 128 k-points, bands at 196 k-points): 60 s on 16 vCPUs (Intel Xeon).", "Together these used 3.1 vCPU-hours."]}}